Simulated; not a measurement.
{"formula": "MgMoO4", "space_group": "C2/m", "property": "relaxed structure and formation energy", "method": {"name": "r²SCAN", "program": "dft", "known_error": "On oxides and halides in our tests, it missed measured formation enthalpies by 0.07 eV per atom and volumes by 1% on average. Its competing phases and elements may have used one too. Put on one zero, their energies agreed within 0.13 meV per atom in nine of ten, but about one magnetic run in fifty ended in another state."}, "notes": ["A learned potential took the relaxation's first steps, and DFT finished it. No distortion of lower symmetry was looked for, except any that an order of spins or orbitals brings, so the crystal may be unstable against one.", "The hull is built from a list of measured and predicted phases of these elements, in the same method. Most of those were relaxed by a learned potential and then loosely by DFT, which in a few left the potential's cell as it was.", "In our tests the cohesive energies of 22 transition metals missed by 0.4 eV per atom on average, and a compound carries its elements' errors in proportion.", "A label such as Mg1 counts that element's sites, in the structure's order.", "The formation energy is relative to hcp Mg, bcc Mo and O₂ molecules.", "In a wide-gap oxide of Ti, V, Nb, Ta, Mo or W, the gap in r²SCAN is typically 0 to 15% below the measured edge of absorption, by our tests."], "structure": {"cell": {"a": 10.289, "b": 9.276, "c": 7.042, "beta": 107.12}, "sites": [["Mg", "4g", 0, 0.1793, 0], ["Mg", "4i", 0.201, 0, 0.3579], ["Mo", "4h", 0, 0.2496, 0.5], ["Mo", "4i", 0.2697, 0, 0.905], ["O", "4i", 0.1407, 0, 0.0392], ["O", "4i", 0.1995, 0, 0.6453], ["O", "8j", 0.0417, 0.1527, 0.3037], ["O", "8j", 0.1343, 0.3441, 0.0282], ["O", "8j", 0.1419, 0.3555, 0.6084]], "relaxed_in": "r²SCAN", "before_relaxation": {"source": "a measured one from the Crystallography Open Database", "space_group": "C2/m", "cell": {"a": 10.157, "b": 9.246, "c": 7.03, "beta": 105.9}, "sites": [["Mg", "4g", 0, 0.1766, 0], ["Mg", "4i", 0.1986, 0, 0.3593], ["Mo", "4h", 0, 0.2534, 0.5], ["Mo", "4i", 0.2712, 0, 0.9047], ["O", "4i", 0.1393, 0, 0.0383], ["O", "4i", 0.2003, 0, 0.6318], ["O", "8j", 0.0387, 0.1513, 0.3036], ["O", "8j", 0.1309, 0.3482, 0.0225], ["O", "8j", 0.1342, 0.3573, 0.6113]]}}, "values": {"formation_energy_eV_per_atom": -2.492, "energy_above_hull_meV_per_atom": 0, "cohesive_energy_eV_per_atom": 5.61, "band_gap_eV": 4.11, "gap_is_direct": false, "least_direct_gap_eV": 4.15, "density_g_per_cm3": 3.81, "volume_Å3_per_atom": 13.38, "magnetic_order": "none", "dimensions_of_bonding": 3, "is_polar": false, "nearest_neighbours_Å": {"Mo–O": 1.74, "Mg–O": 2.03}, "neighbours": {"Mg1 and Mg2": "6 O at 2.03 to 2.17 Å [MgO₆ octahedron, angles 80 to 99°]", "Mo1 and Mo2": "4 O at 1.74 to 1.84 Å [MoO₄ tetrahedron, angles 105 to 120°]", "O1": "1 Mo at 1.84 Å and 3 Mg (1 at 2.14 and 2 at 2.17 Å)", "O2, O4 and O5": "1 Mo at 1.74 to 1.76 Å and 1 Mg at 2.03 to 2.06 Å", "O3": "1 Mo at 1.80 Å and 2 Mg at 2.07 and 2.11 Å"}, "shortest_distances_of_other_pairs_Å": {"Mg–Mg": 3.21, "Mg–Mo": 3.44}, "lowest_mixture_of_other_formulas": [{"formula": "Mg3Mo2O9", "space_group": "P2_1/m", "share_of_atoms": 0.583, "formation_energy_eV_per_atom": -2.539, "structure_is_by_analogy": true}, {"formula": "MgMo2O7", "space_group": "P2_1/c", "share_of_atoms": 0.417, "formation_energy_eV_per_atom": -2.317, "structure_is_from": "the Materials Project"}], "energy_above_that_mixture_meV_per_atom": -46}, "measured": ["Measured at 293 K: a = 10.157 Å, b = 9.246 Å, c = 7.030 Å and β = 105.90° (Gemmi et al., Journal of Applied Crystallography, 2015; COD 2300504). The relaxed volume is 1.2% larger. In the measured cell, the relaxed fractional coordinates put every atom within 0.10 Å of its measured place.", "The measured enthalpy of formation is −2.419 eV per atom, at room temperature, taken here to be of the form with space group C2/m (quoted by Friedrich et al., arXiv:1811.08952, 2018).", "The measured optical gap is 4.97 eV, the energy at which the edge's Urbach tails converge, from 100 to 500 K, by optical absorption, on a single crystal, taken here to be of the form with space group C2/m (Fedyunin et al., Physics of the Solid State, 2020).", "A measured enthalpy of formation is usually for about 298 K, and from the elements in their standard states. It includes zero-point motion and the heat that the compound and its elements take up from 0 K, which a calculated formation energy leaves out.", "Measured: formation enthalpy -335.5 kcal/mol, or -2.425 eV/atom (298 K).", "Measured: formation enthalpy -329.9 kcal/mol (298 K).", "Measured: formation enthalpy -1400.1 kJ/mol (298 K).", "Measured: volume 13.23 Å³/atom (293 K, diffraction)."], "notes_on_the_results": {"notes": ["Through its 6 O, Mg1 shares edges with 3 Mg, and corners with 6 Mo. Through its 6 O, Mg2 shares edges with 2 Mg, and corners with 6 Mo. Through its 4 O, each Mo shares corners with 6 Mg.", "Another structure of this formula, one built by analogy with a form of ZnMoO₄, in space group P2/c, lies 6 meV per atom above the crystal.", "The relaxed crystal is itself among the listed phases, one from the Materials Project, and the Materials Project or the COD lists a sample in its space group.", "No moments survive from a start with parallel spins.", "The band gap is indirect, from the zone-boundary point k = (1, 0, 0) to Γ. The least direct gap lies at Γ. Here k is in the reciprocal axes of the conventional cell."]}, "run_times": {"relaxation_and_ground_state": ["r²SCAN single point (24 atoms, 36 k-points, spin-polarised): 7 s on 16 vCPUs (Intel Xeon).", "r²SCAN single point (24 atoms, 120 k-points): 38 s on 4 vCPUs (Intel Xeon Platinum 8375C).", "r²SCAN relaxation (24 atoms, 36 k-points, 5 steps): 14 s on 4 vCPUs (Intel Xeon 6975P-C).", "r²SCAN single point with band energies, 4 runs (24 atoms, 36 k-points): from 4 s (bands at 20 k-points) to 16 s (bands at 76 k-points) on 16 vCPUs (AMD EPYC), summing to 34 s.", "Together these used 14 vCPU-minutes."]}}